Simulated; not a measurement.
{"formula": "LiB", "space_group": "P6_3/mmc", "property": "plasma frequency and Fermi velocity", "method": {"name": "r²SCAN", "program": "The DFT code and BoltzTraP2 26.3.1", "known_error": "In our tests on 28 metals, its plasma frequencies missed the measured ones by 13% in the median and were mostly too high, most of all in the magnets Fe and FeSn, at 1.7 and 2.6 times the measured."}, "notes": ["BoltzTraP2 interpolated the bands from 16555 irreducible k-points. The sums over the Fermi surface are at 300 K, without spin–orbit coupling. The plasma frequency is Drude's, unscreened. All electrons are taken to have one mean free path λ, which isn't calculated. Correlations that make electrons heavier are left out."], "structure": {"cell": {"a": 4.023, "c": 3.1}, "sites": [["Li", "2c", "1/3", "2/3", 0.25], ["B", "2b", 0, 0, 0.25]], "relaxed_in": "r²SCAN", "starting_structure": "a calculated one from the Materials Project"}, "values": {"plasma_frequency_eV": 4.91, "rms_fermi_velocity_1e5_m_per_s": 7.53, "resistivity_times_mean_free_path_1e-16_ohm_m2": 17.5, "lowest_plasma_frequency_eV": 2.56, "highest_plasma_frequency_eV": 7.71, "resistivity_times_mean_free_path_along_best_axis_1e-16_ohm_m2": 7.23, "resistivity_times_mean_free_path_along_worst_axis_1e-16_ohm_m2": 61.1}, "ground_state": {"method": "r²SCAN", "program": "dft", "energy_above_hull_meV_per_atom": 31, "magnetic_order": "none"}, "notes_on_the_results": {"notes": ["The plasma frequency is 2.56 eV in the ab plane and 7.71 along c, with a root mean square of 4.91. On their own k-mesh, these sums have 0.18 states per eV and atom at the Fermi level.", "The resistivity times λ is 61.1 × 10⁻¹⁶ Ω m² in the ab plane and 7.23 along c, with a harmonic mean of 17.5."]}, "run_times": {"this_property": ["r²SCAN single point with band energies, 8 runs (4 atoms, 1,300 k-points): from 5 s (bands at 152 k-points) to 8 s (bands at 320 k-points) on 4 vCPUs (AMD EPYC), summing to 53 s.", "r²SCAN single point with band energies, 7 runs (4 atoms, 1,300 k-points): from 6 s to 9 s (both of those: bands at 4,139 k-points) on 16 vCPUs (AMD EPYC), summing to 54 s.", "BoltzTraP2, band interpolation and Boltzmann transport, 4 runs (4 atoms, 4 bands): from 7 s (152 irreducible k-points) to 40 s (2,244 irreducible k-points) on 4 vCPUs (Intel Xeon), summing to 66 s.", "BoltzTraP2, band interpolation and Boltzmann transport, 2 runs (4 atoms, 4 bands): 4.3 min (6,000 irreducible k-points) and 40 min (16,555 irreducible k-points) on 32 vCPUs.", "Together these used 24 vCPU-hours."]}}